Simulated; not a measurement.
{"formula": "Sr3ZnAs3", "space_group": "Cmce", "property": "relaxed structure and formation energy", "method": {"name": "r²SCAN+rVV10", "program": "dft"}, "notes": ["A learned potential took the relaxation's first steps, and DFT finished it. No distortion of lower symmetry was looked for, except any that an order of spins or orbitals brings, so the crystal may be unstable against one.", "The hull is built from a list of measured and predicted phases of these elements, in the same method. Most of those were relaxed by a learned potential and then loosely by DFT, which in a few left the potential's cell as it was.", "The states at the Fermi level are averaged over about 0.1 eV.", "A label such as Sr1 counts that element's sites, in the structure's order.", "Our list of phases has no other structure of this formula, so none was compared."], "values": {"formation_energy_eV_per_atom": -1.133, "energy_above_hull_meV_per_atom": 64, "cohesive_energy_eV_per_atom": 3.52, "band_gap_eV": 0.0, "states_at_fermi_level_per_eV_per_atom": 0.64, "unenhanced_sommerfeld_coefficient_mJ_per_K2_per_mol_of_atoms": 1.51, "density_g_per_cm3": 4.68, "volume_Å3_per_atom": 28.04, "magnetic_order": "none", "dimensions_of_bonding": 3, "is_polar": false, "nearest_neighbours_Å": {"Zn–As": 2.51, "Sr–Zn": 3.06, "Sr–As": 3.14}, "neighbours": {"Sr1": "6 As at 3.14 to 3.40 Å and 2 Zn at 3.15 Å [SrAs₆ octahedron, angles 71 to 101°]", "Sr2": "1 Zn at 3.06 Å and 6 As at 3.16 to 3.37 Å [SrAs₆ octahedron, angles 76 to 97°]", "Zn": "4 As (2 at 2.51 and 2 at 2.52 Å) and 4 Sr (2 at 3.06 and 2 at 3.15 Å) [ZnAs₄ tetrahedron, angles 101 to 114°]", "As1": "2 Zn at 2.52 Å (79° apart) and 6 Sr at 3.14 to 3.40 Å", "As2": "1 Zn at 2.51 Å and 6 Sr at 3.15 to 3.29 Å"}, "shortest_distances_of_other_pairs_Å": {"Zn–Zn": 3.22}, "lowest_mixture_of_other_formulas": [{"formula": "Sr2ZnAs2", "space_group": "Ibam", "share_of_atoms": 0.714, "formation_energy_eV_per_atom": -1.158, "structure_is_by_analogy": true}, {"formula": "SrAs", "space_group": "P-62m", "share_of_atoms": 0.286, "formation_energy_eV_per_atom": -1.297, "structure_is_from": "the Materials Project"}], "energy_above_that_mixture_meV_per_atom": 64}, "structure": {"cell": {"a": 19.09, "b": 6.457, "c": 12.738}, "sites": [["Sr", "8f", 0, 0.1939, 0.1459], ["Sr", "16g", 0.1736, 0.2029, 0.8693], ["Zn", "8d", 0.4157, 0, 0], ["As", "8f", 0, 0.2144, 0.393], ["As", "16g", 0.1608, 0.2106, 0.6194]], "relaxed_in": "r²SCAN+rVV10", "before_relaxation": {"source": "a calculated one from the Alexandria database", "space_group": "Cmce", "cell": {"a": 19.303, "b": 6.531, "c": 12.864}, "sites": [["Sr", "8f", 0, 0.194, 0.1455], ["Sr", "16g", 0.1739, 0.2036, 0.8695], ["Zn", "8d", 0.4157, 0, 0], ["As", "8f", 0, 0.2152, 0.3923], ["As", "16g", 0.161, 0.2122, 0.6198]]}}, "notes_on_the_results": {"notes": ["Through its 6 As, Sr1 shares faces with 2 Zn, edges with 12 Sr, and corners with 6 Sr (Sr–As–Sr 163 to 172°) and 4 Zn. Through its 6 As, Sr2 shares a face with 1 Zn, edges with 12 Sr, and corners with 6 Sr (Sr–As–Sr 159 to 170°) and 4 Zn. Through its 4 As, Zn shares faces with 4 Sr, an edge with 1 Zn, and corners with 12 Sr.", "The formation energy is relative to fcc Sr (ferromagnetic in r²SCAN+rVV10, unlike the real metal; the moments lower that metal by about 8 meV per Sr atom), hcp Zn and grey As.", "No lower state came from starting with parallel or opposed spins.", "Its Fermi level lies about 0.5 eV below a gap of about 1.0 eV, with 4 holes between them for every 28 atoms."], "on_the_method": {"known_error": "On compounds with a large volume per atom in our tests, it missed measured formation enthalpies by 0.06 eV per atom and volumes by 1.7% on average. Its competing phases and elements may have used any of our builds. Put on one zero, their energies agreed within 0.13 meV per atom in nine of ten, but about one magnetic run in fifty ended in another state."}}, "run_times": {"relaxation_and_ground_state": ["The learned potential PET-MAD, first guess at the structure, which DFT may not use (28 atoms): 13 s on 4 vCPUs (AMD EPYC).", "r²SCAN+rVV10 single point, 11 runs: from 13 s (28 atoms, 12 k-points, spin-polarised) to 1.8 min (28 atoms, 48 k-points, spin-polarised, light settings) on 16 vCPUs, summing to 7.2 min.", "r²SCAN+rVV10 relaxation (28 atoms, 48 k-points, 4 steps): 28 s on 16 vCPUs (Intel Xeon).", "r²SCAN+rVV10 single point with band energies (28 atoms, 72 k-points, bands at 76 k-points): 87 s on 16 vCPUs (Intel Xeon).", "Together these used 2.4 vCPU-hours."]}}